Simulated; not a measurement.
{"formula": "Na2AgPaBr8", "space_group": "P2/m", "property": "spin–orbit splittings at the band edges", "method": {"name": "r²SCAN with spin–orbit coupling", "program": "dft", "known_error": "In our tests on 11 semiconductors with no atom heavier than tellurium, r²SCAN's split-off energies were typically 5% under the measured ones (in Carrier and Wei, arXiv:cond-mat/0403409), while its gaps are usually too narrow, and its spin splittings have had only one test against measurement (Sakano et al., arXiv:1205.3005)."}, "notes": ["The bands, and so the gap, were made self-consistent with spin–orbit coupling, with no atom moved.", "The crystal has an inversion, which with time reversal keeps every level twofold, so no band's spins are split.", "Coordinates of k are in the reciprocal axes of the conventional cell.", "The remaining notes are on the crystal's structure and ground state.", "Few compounds of Pa have been made, so a missing competing phase is likelier than usual.", "Where empty 5f levels set the gap, that in r²SCAN+rVV10 can be far narrower than a hybrid functional's, and we haven't tested it against measurement.", "With spin–orbit coupling a gap in r²SCAN+rVV10 is usually too narrow, so it needn't be nearer the real one than the gap without."], "values": {"r²SCAN_gap_without_the_coupling_eV": 0.83, "r²SCAN_gap_with_the_coupling_eV": 0.66, "valence_top_at": "zone-boundary point k = (0.5, 0.5, 0)", "conduction_bottom_at": "Γ", "valence_spin_splitting_meV": 0, "valence_spin_splitting_coefficient_α_eV_Å": 0, "conduction_spin_splitting_meV": 0, "conduction_spin_splitting_coefficient_α_eV_Å": 0}, "structure": {"cell": {"a": 6.398, "b": 8.836, "c": 6.783, "beta": 94.01}, "sites": [["Na", "2i", 0, 0.225, 0], ["Ag", "1g", 0.5, 0, 0.5], ["Pa", "1h", 0.5, 0.5, 0.5], ["Br", "2m", 0.2509, 0, 0.1884], ["Br", "2n", 0.2438, 0.5, 0.1609], ["Br", "4o", 0.2635, 0.282, 0.6532]], "relaxed_in": "r²SCAN+rVV10", "starting_structure": "a calculated one from the Alexandria database"}, "ground_state": {"method": "r²SCAN+rVV10", "program": "dft", "energy_above_hull_meV_per_atom": 56, "magnetic_order": "none"}, "notes_on_the_results": {"notes": ["Without the coupling, neither edge is a threefold level that lies clear of the other bands, so no split-off energy is given."]}, "run_times": {"this_property": ["r²SCAN single point, 2 runs (12 atoms): 12 s (24 k-points) and 34 s (108 k-points) on 4 vCPUs (Intel Xeon).", "r²SCAN single point with band energies, 2 runs (12 atoms, 60 k-points): 9 s (bands at 37 k-points) and 14 s (bands at 115 k-points) on 16 vCPUs (Intel Xeon).", "r²SCAN single point with band energies (12 atoms, 60 k-points, bands at 10 k-points): 27 s on 4 vCPUs (Intel Xeon).", "r²SCAN+SOC single point with band energies (12 atoms, 36 k-points, with a search for the band edges over many further k-points): 16 s on 16 vCPUs (Intel Xeon).", "Together these used 15 vCPU-minutes."]}}